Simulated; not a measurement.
{"formula": "C20H12Cl4N2O2", "space_group": "P-1", "property": "band gap under pressure", "method": {"name": "r²SCAN+rVV10, from cells of slightly less and more volume with the shape and atoms relaxed, at 0 K", "program": "dft", "known_error": "In our tests of r²SCAN on nine mostly stiff crystals without moments, the gap's dE/d ln V was on average 1.0 eV from the measured one and its dE/dP 7 meV per GPa, though a soft crystal's error per GPa can be many times that."}, "notes": ["Its molecules, chains or layers are only weakly bound to one another, so the modulus, and any slope per GPa, is rough.", "The remaining notes are on the crystal's structure and ground state.", "In a crystal of molecules, the gap in r²SCAN+rVV10 was typically 35 to 45% narrower than by G₀W₀ in our tests."], "values": {"gap_slope_with_pressure_meV_per_GPa": -113, "gap_slope_with_log_volume_eV": 1.39, "least_direct_gap_slope_with_log_volume_eV": 1.37, "hydrostatic_bulk_modulus_GPa": 12.3}, "structure": {"cell": {"a": 7.189, "b": 8.231, "c": 8.686, "alpha": 73.85, "beta": 67.6, "gamma": 79.12}, "sites": [["C", "2i", 0.0009, 0.0111, 0.2324], ["C", "2i", 0.0699, 0.3076, 0.1406], ["C", "2i", 0.0799, 0.6622, 0.7112], ["C", "2i", 0.1105, 0.143, 0.1122], ["C", "2i", 0.1481, 0.9556, 0.6199], ["C", "2i", 0.193, 0.7921, 0.587], ["C", "2i", 0.2655, 0.1092, 0.9617], ["C", "2i", 0.4015, 0.6289, 0.0851], ["C", "2i", 0.4237, 0.651, 0.9145], ["C", "2i", 0.4776, 0.4782, 0.1712], ["H", "2i", 0.0313, 0.8837, 0.2113], ["H", "2i", 0.1567, 0.4092, 0.0488], ["H", "2i", 0.3272, 0.7295, 0.1519], ["H", "2i", 0.3652, 0.7696, 0.8486], ["H", "2i", 0.411, 0.8474, 0.3671], ["H", "2i", 0.4599, 0.4632, 0.3041], ["O", "2i", 0.3319, 0.7531, 0.4469], ["N", "2i", 0.3909, 0.0814, 0.8383], ["Cl", "2i", 0.1326, 0.4618, 0.6712], ["Cl", "2i", 0.2794, 0.1186, 0.4682]], "relaxed_in": "r²SCAN+rVV10", "starting_structure": "a measured one from the Crystallography Open Database"}, "ground_state": {"method": "r²SCAN+rVV10", "program": "dft", "energy_above_hull_meV_per_atom": 329, "band_gap_eV": 3.44, "magnetic_order": "none"}, "notes_on_the_results": {"notes": ["With 2% less and more volume (steps of 0.02 in ln V), and the shape and atoms relaxed, the pressure changes by +0.27 and −0.23 GPa, which is a bulk modulus of 12.3 GPa. Each 1% of volume changes a by 0.50%, b by 0.33% and c by 0.33%, and the angles too.", "The r²SCAN+rVV10 gap changes by −29 meV when squeezed and by +27 meV when stretched, so dE/d ln V is 1.39 eV and dE/dP is −113.3 meV per GPa.", "The gap stays direct, so the least direct gap has nearly the same slope.", "The remaining notes are on the crystal's structure and ground state.", "Its volume ends 6% smaller than in the measured structure from which it began. The calculation leaves out thermal and zero-point expansion."]}, "run_times": {"this_property": ["r²SCAN+rVV10 relaxation in a fixed cell, 11 runs (40 atoms, 96 k-points): from 15 s (1 step) to 1.8 min (8 steps) on 16 vCPUs (Intel Xeon), summing to 11 min.", "r²SCAN+rVV10 single point with band energies, 3 runs (40 atoms, 24 k-points, bands at 55 k-points): 10 to 13 s each on 16 vCPUs (Intel Xeon), summing to 33 s.", "Together these used 3.0 vCPU-hours."]}}